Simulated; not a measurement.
{"series": "In in place of Al at the dislocations of AlSb", "what_changes": "the dislocation", "about": "These values are gathered from the members' own records, and the series may have further members that aren't given here. A pair of members is compared in the methods that have both. The methods disagree on it if two put it in opposite orders, each by more than any stated margin, and it's otherwise too close to tell if one is within that margin. Signs are counted likewise. A percentage is null where the mean size is within the margin. Agreement between methods doesn't show that they're right.", "quantities": [{"quantity": "the binding energy at the best place found, with the Fermi level at mid-gap unless a note says otherwise, in eV (positive for attraction)", "methods_and_checks": ["Plane-wave PAW DFT, on periodic arrays of dislocations 1 to 4 nm apart. r²SCAN relaxed the structures, and the other methods are single points. This kind of calculation missed its small check against measurements. In Si, r²SCAN binds neutral O 44% and neutral B 90% more strongly than measured, and neutral Au 53% more weakly, though measurements average over sites. A weaker check of sites, mostly against images of nitride alloys, passed with 9 of 10: in eight cases in GaN, AlN and diamond (four from one experiment) r²SCAN puts the solute on the observed side of the core, as its size alone would, and in GaN it picks the dislocation that gathers more Al, but not the one that gathers more Mg. Binding energies in other hosts, and the charge levels, are unchecked."], "members": [{"member": "30° Shockley partial (Al core)", "r²SCAN": 0.13, "HSE06": 0.1, "dielectric-dependent r²SCAN hybrid": 0.13}, {"member": "30° Shockley partial (Sb core)", "r²SCAN": 0.14, "HSE06": 0.14, "dielectric-dependent r²SCAN hybrid": 0.14}, {"member": "90° Shockley partial (Al core; double period)", "r²SCAN": 0.21, "HSE06": 0.18, "dielectric-dependent r²SCAN hybrid": 0.2}, {"member": "90° Shockley partial (Sb core; double period)", "note": "Its Fermi level is 40% of the way up the gap.", "r²SCAN": 0.19, "HSE06": 0.2, "dielectric-dependent r²SCAN hybrid": 0.2}], "agreement": {"margin": 0.03, "all methods": {"on_each_member's_sign": {"agree": 4, "disagree": 0}, "on_each_pair's_order": {"agree": 4, "disagree": 0, "too_close_to_tell": 2}}, "HSE06 against r²SCAN": {"on_each_member's_sign": {"agree": 4, "disagree": 0}, "on_each_pair's_order": {"agree": 4, "disagree": 0, "too_close_to_tell": 2}, "mean_difference": -0.0125, "mean_absolute_difference_as_percent_of_the_mean_size": 10.4, "mean_absolute_difference_in_changes_between_members_as_percent_of_their_mean_size": 51.7}, "dielectric-dependent r²SCAN hybrid against r²SCAN": {"on_each_member's_sign": {"agree": 4, "disagree": 0}, "on_each_pair's_order": {"agree": 4, "disagree": 0, "too_close_to_tell": 2}, "mean_difference": 0.0, "mean_absolute_difference_as_percent_of_the_mean_size": 3.0, "mean_absolute_difference_in_changes_between_members_as_percent_of_their_mean_size": 20.7}}}]}